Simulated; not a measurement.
{"formula": "Pu3SeI7", "space_group": "P3m1", "property": "magnetic ground state among collinear orders", "method": {"name": "r²SCAN+rVV10", "program": "dft", "known_error": "On compounds of Ce, Yb and the actinides in our tests, it told rightly whether a magnet has a net moment or is an antiferromagnet in 29 of 41, and gave moments to 30 of 43 that have no magnetic order."}, "notes": ["The moments are spins alone, and a site's is that within a sphere whose radius is about 0.4 of its atom's shortest bond.", "A label such as I1 counts that element's sites, in the structure's order.", "The values with spin–orbit coupling rest on a further run, with no atom moved and the spins started along c. All the others leave it out. A small change in an actinide's spin doesn't show that the coupling matters little.", "A partly filled 5f shell has several states in r²SCAN, and a calculation can end in one that is up to 0.1 eV per atom above the lowest, with another gap and another ranking of the magnetic orders.", "The moments on plutonium are the spins alone, without the orbital moment, which opposes the spin and is usually as large or larger. The real moments on plutonium, and their order, may be quite different, or they may vanish. With five 5f electrons plutonium's real moment is about 1 μB at most, and with six it is zero, so a larger spin here doesn't mean a larger real moment.", "r²SCAN puts the filled 5f levels of plutonium too high and the empty ones too low, so the real gap may be much wider than r²SCAN's, as it was by 1.5 to 2 eV in our tests of three dioxides.", "With spin–orbit coupling a gap in r²SCAN+rVV10 is usually too narrow, so it needn't be nearer the real one than the gap without."], "caution": "Some of these results are doubtful; see the notes after them.", "structure": {"cell": {"a": 8.822, "c": 6.857}, "sites": [["Pu", "3d", 0.1599, 0.8401, 0], ["Se", "1a", 0, 0, 0.2073], ["I", "1b", "1/3", "2/3", 0.7323], ["I", "3d", 0.5, 0.5, 0.2472], ["I", "3d", 0.8346, 0.1654, 0.7313]], "relaxed_in": "r²SCAN+rVV10", "starting_structure": "a calculated one from the Alexandria database"}, "values": {"magnetic_order": "ferromagnetic", "kind_of_order_is_decided_in_this_method": false, "net_moment_μB_per_formula_unit": 15.0, "magnetisation_T": 0.38, "site_moments_μB": {"Pu": 4.81, "Se": -0.11, "I1": -0.05, "I2": -0.05, "I3": -0.06}, "with_spin_orbit": {"sizes_of_spin_moments_μB": {"Pu": 4.64}, "net_spin_moment_μB_per_formula_unit": 14.59}, "without_it_on_the_same_k_points": {"sizes_of_spin_moments_μB": {"Pu": 4.81}, "net_spin_moment_μB_per_formula_unit": 15.0}, "list_of_orders": [{"order": "spins opposed in none of the Pu–Pu pairs at 4.23 Å, none at 4.59 Å and all at 6.86 Å", "energy_meV_per_magnetic_atom": -0.5}, {"order": "parallel spins", "energy_meV_per_magnetic_atom": 0}, {"order": "spins opposed in 2/3 of the Pu–Pu pairs at 4.23 Å, none at 4.59 Å and none at 6.86 Å", "energy_meV_per_magnetic_atom": 5.3}, {"order": "spins opposed in 2/3 of the Pu–Pu pairs at 4.23 Å, none at 4.59 Å and all at 6.86 Å", "energy_meV_per_magnetic_atom": 5.5}]}, "ground_state": {"method": "r²SCAN+rVV10", "program": "dft", "energy_above_hull_meV_per_atom": 45}, "notes_on_the_results": {"notes": ["By their coarse meshes of k-points, the list's energies can be several meV off.", "The magnetic order is undecided, since the lowest states are too close to rank with confidence. One of them has opposed spins and no net moment, and the values are for another.", "No state is clearly lower than this one, of those found from 13 collinear starts. The list's distances and energies, per Pu, are from rougher runs with fewer k-points, on the structure relaxed from parallel spins. With the full k-points, and relaxed only where that promised a gain, the best other state lies 0.3 meV per Pu lower. That is so slight that parallel spins are shown by convention. The list leaves out further states, from +7.5 up."]}}